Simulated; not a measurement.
{"step": "MoOI* → MoI* + O*", "face": "tetragonal MoSi₂(110)", "about": "Part of a network of reactions for the thermal atomic layer deposition of MoSi2 on itself. The slab was cut from the crystal at rev-vdW-DF2's lattice (a = 3.215, c = 7.867 Å), and is 6.8 Å thick, with its lowest 50% of atoms held and Mo and Si outermost. In rev-vdW-DF2 its surface energy is 8% above that of the lowest face that was tried, (112), at chemical potentials midway between those of the film's equilibria with its two neighbouring solids. In rev-vdW-DF2's tests of this slab with Cl, CO and an adatom, a finer k-mesh than the energies' moved an energy of adsorption by up to 0.005 eV (0.2%), a wider cell (where the site was the same) by 0.007 eV (0.3%), and more held layers by 0.04 eV (2.1%), where the percentages are of those energies' mean size. The film is taken to be this form of the crystal, though it may grow in another, or be amorphous.", "method": "Plane-wave PAW DFT in our DFT code. rev-vdW-DF2 made the structures and vibrations, from starts that learned potentials proposed, and r²SCAN+rVV10, optB88-vdW and RPBE are single points on those structures. optB88-vdW is close kin to rev-vdW-DF2, so their agreement shows little, and RPBE has no dispersion, so it binds large fragments too weakly. A star marks what is adsorbed. Each fragment is alone in its cell on a clean face, where a film that grows is crowded and rough. Energies are electronic, with no zero-point energy unless they say so. The slab is Mo28Si56, with its lowest 42 atoms held, in a cell of 1.25 nm² by 22.5 Å, with a dipole correction. Its k-mesh is 2×2 shifted for structures and 3×3 for energies, which are extrapolated from a Gaussian smearing of 0.2 eV. Each energy had a search for lower electronic states. rev-vdW-DF2's also tested for a magnet, and the other methods have spin only where it found one. Wavenumbers are with the slab held still, so by the reduced mass the stretch of a bond to one of its atoms is too low, by up to about half where that atom is much the lighter. Reactants and products are each at their lowest found, and apart, from runs that aren't among those timed here. Atoms count as bonded within 1.22 times the sum of their covalent radii plus 0.1 Å, and hollows of different stacking aren't told apart.", "search": "The learned potential PET-MAD began 18 scans and 40 guesses with the bonds half made, and refined the lowest, which it also tried at 24 other places. Another learned potential climbed from 32 copies of the lowest tops. DFT tried 4 of the lowest paths, and a lower one may exist. Moves between sites and conformers are taken to be faster than the step. One calculator jumped between all these structures, which is the likely cause of any warning on its trajectory's energy.", "known_errors": ["Against 15 barriers of small molecules on Ru, Rh, Ir and NiAl, derived from measurements (three are those of functionals that match molecular beams, one of them RPBE), the mean absolute error was 0.41 eV (46% of the mean size) in rev-vdW-DF2, 0.50 (55%) in r²SCAN+rVV10, 0.35 (39%) in optB88-vdW and 0.16 (18%) in RPBE. On average rev-vdW-DF2 put the 7 from the gas 0.56 eV (77%) too low, the 5 splittings on the surface 0.29 eV (31%) too low and the 3 recombinations 0.28 eV (22%) too high. In rev-vdW-DF2, 29 differences between them of over 0.2 eV (0.87 on average) were 58% off, and 86% had the right sign. So rev-vdW-DF2 missed our pass mark (0.2 eV and 25%, with differences under 50% off and 85% right in sign). RPBE met it. Trends between faces are barely tested. No measured case had a halogen, a precursor or a large ligand, or was on Mo or a silicide.", "In all 26 whole reactions that were checked against tabulated enthalpies (of metal halides, carbonyls and RuO₄), all four methods put the way from the gaseous precursor to the film too far uphill, by a mean 1.6 to 1.9 eV a molecule (47% to 57% of the mean size). Their spread doesn't show this error, and how it's shared among the steps is unknown.", "A random 162 steps were searched again on PET-MAD alone, about three times as hard and from another seed. In rev-vdW-DF2 its top was over 0.1 eV lower (about 14% of a typical barrier) in 24, and that much higher in 11. Only 10 of the lower ones were converged saddles that lead to the products, and those were at most 0.5 eV lower.", "As a test of the program alone, VASP made r²SCAN+rVV10 single points on the same structures for 1099 steps of smaller fragments without spin. Its barriers differed from our DFT code's by a mean 0.004 eV (0.6% of their mean size), and by at most 0.03."], "outcome": "The top is a saddle that was converged on DFT's forces, with a negative curvature along its mode. DFT relaxations from its two sides gave the structures before and after it. Those could stop at 0.05 eV/Å, so either may be a shelf and no true minimum.", "top_above_the_reactants_eV": {"rev-vdW-DF2": 1.15, "r²SCAN+rVV10": 1.25, "optB88-vdW": 1.07, "RPBE": 1.23, "range": "0.18 eV, 15% of their mean size (0.18 eV without RPBE)"}, "reaction_energy_eV": {"rev-vdW-DF2": 0.77, "r²SCAN+rVV10": 0.8, "optB88-vdW": 0.75, "RPBE": 0.84, "range": "0.09 eV, 11% of their mean size (0.05 eV without RPBE)", "signs": "agree"}, "rates": {"about": "By transition-state theory, at kT/h over the highest in free energy of the top and the two sides, with no tunnelling, diffusion or count of equivalent paths. Where two fragments meet, a constant is per site, and is to be multiplied by both coverages. The adsorbate's atoms vibrate harmonically on a rigid slab, with imaginary modes and those under 50 cm⁻¹ raised to that, which understates the entropy of what is loosely bound.", "°C": [200, 300, 400], "forward": {"rev-vdW-DF2_zero_point_change_to_the_top_eV": -0.02, "rev-vdW-DF2_prefactor_over_the_top_at_300_°C_per_s": "2.8e+12", "log10_rate_constant_per_s": {"rev-vdW-DF2": [0.4, 2.5, 4.0], "r²SCAN+rVV10": [-0.7, 1.6, 3.3], "optB88-vdW": [1.3, 3.2, 4.6], "RPBE": [-0.4, 1.8, 3.4], "range": [2.0, 1.6, 1.3], "range_without_RPBE": [2.0, 1.6, 1.3]}}, "backward": {"rev-vdW-DF2_zero_point_change_to_the_top_eV": -0.01, "rev-vdW-DF2_prefactor_over_the_top_at_300_°C_per_s": "2.8e+12", "log10_rate_constant_per_s": {"rev-vdW-DF2": [8.4, 9.1, 9.6], "r²SCAN+rVV10": [7.7, 8.5, 9.1], "optB88-vdW": [9.1, 9.7, 10.1], "RPBE": [8.4, 9.1, 9.6], "range": [1.4, 1.2, 1.0], "range_without_RPBE": [1.4, 1.2, 1.0]}}}, "in_rev-vdW-DF2": {"apart": {"MoOI*": "Mo to 2 Mo and 2 Si; I to 1 Mo; O to 1 Mo", "MoI*": "Mo to 2 Mo and 2 Si; I to 1 Mo", "O*": "O to 1 Mo and 2 Si"}, "along_the_path": {"before": {"eV_against_the_top_on_the_structures_mesh": -0.41, "parting_Mo1–O3_Å": 1.99, "bonded": "Mo to 2 Mo and 3 Si; I to 1 Mo; O to 1 Mo and 1 Si"}, "top": {"eV_against_the_top_on_the_structures_mesh": 0.0, "parting_Mo1–O3_Å": 2.74, "bonded": "Mo to 2 Mo and 3 Si; I to 1 Mo; O to 1 Mo and 1 Si"}, "after": {"eV_against_the_top_on_the_structures_mesh": -0.02, "parting_Mo1–O3_Å": 3.26, "bonded": "Mo to 2 Mo and 2 Si; I to 1 Mo; O to 1 Mo and 1 Si"}}, "at_the_top": {"bonds_to_the_slab_Å": {"Mo1–Si(s)": [2.29, 2.38, 3.04], "Mo1–Mo(s)": [2.52, 3.21], "I2–Mo(s)": [2.88], "O3–Si(s)": [1.69], "O3–Mo(s)": [2.13]}, "own_bonds_Å": {"Mo1–I2": 2.84}, "bader_charge_e": -1.64, "bader_charges_e": {"Mo1": 0.17, "I2": -0.43, "O3": -1.39}, "work_function_eV": {"clean": 4.45, "with_it": 4.64}, "d_band_centre_of_the_bonded_atoms_when_clean_eV": -0.11, "largest_move_of_a_slab_atom_Å": 0.44, "wavenumbers_cm-1": "34 62 82 107 150 171 236 309 582", "structure_Å": "Mo1 0.00 0.00 1.64; I2 2.21 -1.31 2.86; O3 -2.25 -1.54 1.48; Si(s) -0.21 -1.24 -0.27; Si(s) 1.61 1.19 0.36; Si(s) -2.76 -0.34 0.41; Mo(s) 2.30 -1.50 -0.01; Mo(s) -1.05 1.50 -0.08; Mo(s) -2.01 -3.02 -0.03"}}, "doubts": ["Some of these results are doubtful; see the notes after them."], "notes_on_the_results": {"doubts": ["On a rigid slab the saddle has no imaginary mode, so its lowest one is left out of the rates."]}, "run_times": ["a search for a fragment's poses with the learned potential PET-MAD (87 atoms): 792 s on 16 vCPUs (Intel Xeon).", "a search for a step's saddles with the learned potential PET-MAD (87 atoms): 941 s on 16 vCPUs (AMD EPYC).", "rev-vdW-DF2 search for a saddle and its ends in our DFT code, with the learned potential PET-MAD choosing the steps, 2 runs (87 atoms): 591 to 628 s each on 16 vCPUs (AMD EPYC, Intel Xeon).", "rev-vdW-DF2 relaxation of a slab in our DFT code (84 atoms): 23 s on 16 vCPUs (AMD EPYC).", "rev-vdW-DF2 single point on a slab in our DFT code, with a search for lower electronic states, 3 runs (84 to 87 atoms): 35 to 324 s each on 16 vCPUs (AMD EPYC, Intel Xeon).", "r²SCAN+rVV10 single point on a slab in our DFT code, with a search for lower electronic states, 2 runs (84 to 87 atoms): 113 to 251 s each on 16 vCPUs (AMD EPYC, Intel Xeon).", "optB88-vdW single point on a slab in our DFT code, with a search for lower electronic states, 2 runs (84 to 87 atoms): 57 to 63 s each on 16 vCPUs (AMD EPYC, Intel Xeon).", "RPBE single point on a slab in our DFT code, with a search for lower electronic states, 2 runs (84 to 87 atoms): 101 to 173 s each on 16 vCPUs (Intel Xeon).", "searches for saddles and their ends with a learned potential, and not DFT (87 atoms): 9 s on one shared H100.", "rev-vdW-DF2 force constants of an adsorbate by finite differences in our DFT code (87 atoms): 319 s on 16 vCPUs (AMD EPYC)."]}